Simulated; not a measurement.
{"formula": "AgGaGeS4", "space_group": "I-4", "property": "point defect", "of": {"defect": "Fe on Ga's site"}, "method": {"name": "DD-RSH-CAM supercell at one k-point, with the atoms held where r²SCAN left them after a search in PBEsol, and corrected for its size", "program": "VASP 6.6.1, with our DFT code for the band gap and the permittivities, and pydefect 0.10.1 for the correction", "known_error": "Only four levels of V to Ni in semiconductors were checked, which were 0.5 eV from measured ones on average and up to 1.2."}, "notes": ["Charges from +3 to −3 were calculated, in a supercell of 56 atoms whose images lie 11.5 Å apart. There, at one mean-value k-point, away from Γ, VASP relaxed 35 defect structures with PBEsol, and then, with r²SCAN, the best at each charge that the defect held. A relaxation stops, often at its first step in the second functional, once it is predicted to gain under 4 meV more in the first or 8 meV in the second, and that gain is counted. One that runs out of steps may have up to 50 meV left. The size correction (after Kumagai and Oba) uses a static permittivity of 8.4 to 8.8 by axis.", "Only the nearest neighbours are listed, so longer bonds may be left out.", "The remaining notes are on the crystal's structure and ground state.", "r²SCAN puts Cu's and Ag's filled d levels too high, so such a compound's gap is typically 0.6 to 1.1 eV too narrow, and can close."], "caution": "Some of these results are doubtful; see the notes after them.", "structure": {"cell": {"a": 5.737, "c": 9.675}, "sites": [["Ag", "2a", 0, 0, 0], ["Ga", "2b", 0, 0, 0.5], ["Ge", "2c", 0, 0.5, 0.25], ["S", "8g", 0.2187, 0.2435, 0.3646]], "relaxed_in": "r²SCAN", "starting_structure": "a calculated one from the Alexandria database"}, "values": {"host_band_gap_eV": 3.74, "stable_charges": null, "transition_levels": [{"charges": "0/-1", "above_valence_band_eV": 1.93, "below_conduction_band_eV": 1.81}, {"charges": "-1/-3", "above_valence_band_eV": null, "below_conduction_band_eV": null}]}, "ground_state": {"method": "r²SCAN", "program": "our DFT code", "energy_above_hull_meV_per_atom": 0, "magnetic_order": "none"}, "notes_on_the_results": {"notes": ["VASP then ran DD-RSH-CAM on seven of the defect's structures and on the perfect cell, with the atoms held. Those are the states that were stable in r²SCAN or might become so, with any other spin that lay lowest in PBEsol but that neither of the two could hold, and the hybrid hasn't tested any other charge. The valence-band top is the perfect cell's highest level, moved by r²SCAN's step from its k-point to the true top, and the gap of 3.7 eV is DD-RSH-CAM's by our DFT code. DD-RSH-CAM's share of exact exchange falls from 100% at short range to 17% at long range, which is the inverse of the crystal's electronic permittivity, and is half way between at 0.4 Å.", "The study in r²SCAN has these doubts. At a charge of −3, but for the move of the conduction-band bottom to HSE06's, electrons are bound hardly more deeply than in the perfect crystal, if at all, and may lie on the host. So that charge isn't counted. Whether a charge more negative than −1 is stable isn't known, since that turns on an energy that this method can't give. The hybrid ran only on its structures, so a level beside a charge of −3 isn't settled here either.", "As the Fermi level rises through the gap, the defect's charge seems to go from 0 to −1, then −3. (0/−1) lies 1.93 eV above the valence-band top and 1.81 eV below the conduction-band bottom. (−1/−3) isn't settled, and came out 3.51 eV above the valence-band top and 0.23 eV below the conduction-band bottom. It takes more than one electron at once (negative U), and there the charge −2 lies 0.35 eV higher. No positive state was found to be stable in the gap.", "Counting from the valence-band top, the study from r²SCAN's energies, in HSE06's gap of 3.1 eV, has (0/−1) at 1.72 eV; (−1/−3) at 2.86 eV. That puts (0/−1) 1.35 eV and (−1/−3) 0.21 eV below HSE06's conduction-band bottom. Not all of that study's levels are settled.", "At a charge of −1, with four unpaired electrons and 97% of the atoms' spin on one Fe, it has 4 S at 2.27 Å, where Ga had 4 S at 2.29 Å. At a charge of 0, with five unpaired electrons and 90% of the atoms' spin on one Fe, it has 4 S at 2.26 Å, where Ga had 4 S at 2.29 Å. At a charge of −3, with four unpaired electrons and 97% of the atoms' spin on one Fe, it has 4 S at 2.28 Å, where Ga had 4 S at 2.29 Å.", "In DD-RSH-CAM some of the charge is in a band at a charge of +1, so that state is left out.", "At a charge of −3, DD-RSH-CAM leaves a force of 1.1 eV/Å, net of any in the perfect cell, on an atom, so that state might gain up to some tenths of an eV by relaxing.", "Where Fe has a partly filled d or f shell, its levels are less sure, since its structures and spins come from semilocal functionals, and a hybrid too can misplace such a shell. That near the conduction-band bottom, and at so high a charge, (−1/−3) may not lie in the gap at all, given the error of the correction for the cell's size.", "These further numbers aren't settled. A state at a charge of +1 isn't counted, since some of the charge is in a band. If it is counted, then by DD-RSH-CAM's own states, at +3, +2, +1, 0, −1, −2 and −3, (+1/0) lies 0.10 eV above the valence-band top. The energy of so spread a hole depends on the cell. At its one k-point, the perfect crystal's highest filled level lies 0.04 eV below the valence-band top, and the hole gains up to 0.29 eV by exchange with itself.", "The remaining notes are on the crystal's structure and ground state.", "Learned potentials relaxed some other structures of this formula and put them higher, and DFT didn't calculate them, so one may still be lower."]}, "run_times": {"this_property": ["Our DFT code, r²SCAN DFPT permittivity and Born charges with their ground state (7 atoms, 5×5×5 k-mesh, further k-points of its own for the field's response): 9 s on 16 vCPUs (AMD EPYC).", "Our DFT code, RPA@r²SCAN dielectric matrix at one q-point with its ground state (7 atoms, 4 k-points, 664 empty bands, 150 eV screening cutoff): 6 s on 16 vCPUs (AMD EPYC).", "Our DFT code, DD-RSH-CAM single point (7 atoms, 4×4×4 k-mesh): 29 s on 16 vCPUs (Intel Xeon).", "Our DFT code, DD-RSH-CAM's screened stand-in single point with band energies (7 atoms, 4×4×4 k-mesh, bands at 3 k-points): 68 s on 16 vCPUs (Intel Xeon).", "Our DFT code, r²SCAN single point (7 atoms, 4×4×4 k-mesh): 5 s on 4 vCPUs (AMD EPYC).", "Our DFT code, HSE06 single point with band energies (7 atoms, 4×4×4 k-mesh, bands at 3 k-points): 47 s on 16 vCPUs (AMD EPYC).", "Our DFT code, r²SCAN single point with band energies (7 atoms, 5×5×5 k-mesh, bands at 4 k-points): 8 s on 4 vCPUs (AMD EPYC).", "Our DFT code, r²SCAN DFPT Γ-point phonons, permittivity and Born charges with their ground state (7 atoms, 5×5×5 k-mesh, further k-points of its own for the field's response): 24 s on 16 vCPUs (AMD EPYC).", "pydefect, finite-size charge corrections, 46 runs: 2 to 4 s each on 4 vCPUs, summing to 99 s.", "Its runs, timed or not, include those on the perfect crystal, and the semilocal search for the defect's structures."]}}